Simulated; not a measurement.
{"formula": "Cu3Au", "space_group": "P6_3/mmc", "property": "Bader charges", "method": {"name": "r²SCAN, with Bader's analysis of the density", "program": "our DFT code", "known_error": "In our tests on over 100 crystals, our DFT code's and VASP's mean charges of an element differed by 0.01 e in the median, and by about 0.3 e at most, in perchlorates, where our DFT code's match a calculation with all the electrons."}, "notes": ["A Bader charge is not an oxidation state: in a salt it's usually smaller, and in an alloy it also counts how the atoms share the space.", "Our own script averages the atoms' charges, and gives any maximum of the density on a bond between two like atoms of a non-metal or metalloid to those atoms.", "Electrons between the atoms, as in an electride, count as an atom's unless the density has a maximum there.", "The values leave out spin–orbit coupling."], "structure": {"cell": {"a": 5.286, "c": 4.303}, "sites": [["Cu", "6h", 0.839, 0.678, 0.25], ["Au", "2c", "1/3", "2/3", 0.25]], "relaxed_in": "r²SCAN", "starting_structure": "a calculated one from the Alexandria database"}, "values": {"mean_charges_e": {"Cu": 0.19, "Au": -0.58}, "mean_basin_volumes_Å3": {"Cu": 11.2, "Au": 18.3}}, "ground_state": {"method": "r²SCAN", "program": "our DFT code", "energy_above_hull_meV_per_atom": 8, "magnetic_order": "none"}, "notes_on_the_results": {"notes": ["The remaining notes are on the crystal's structure and ground state.", "The crystal lies 8 meV per atom above another structure of this formula, a measured one (COD 9013496) in space group Pm-3m."]}, "run_times": {"this_property": ["Our DFT code, r²SCAN single point with Bader charges (8 atoms, 1,200 k-points): 38 s on 4 vCPUs (Intel Xeon)."]}}